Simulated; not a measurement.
{"formula": "YCuOSe", "space_group": "P4/nmm", "property": "point defect", "of": {"defect": "Se vacancy"}, "method": {"name": "r²SCAN supercell at one k-point, searched from several starting structures in PBEsol, corrected for its size, and set against HSE06's band edges", "program": "VASP 6.6.1, with our DFT code for the band edges and the permittivity, and pydefect 0.10.1 for the correction", "known_error": "Seven anion vacancies' levels were 0.6 eV from measured ones on average; formation energies were 0.5 eV off for Schottky and Frenkel pairs, nearly all in halides, and a like calculation of neutral oxygen vacancies was 0.8 eV off."}, "notes": ["Charges from +2 to −2 were calculated, in a supercell of 64 atoms whose images lie 11.0 Å apart. There, at one mean-value k-point, away from Γ, VASP relaxed twelve defect structures with PBEsol, and then, with r²SCAN, the best at each charge that the defect held. A relaxation stops, often at its first step in the second functional, once it is predicted to gain under 4 meV more in the first or 8 meV in the second, and that gain is counted. One that runs out of steps may have up to 50 meV left. The size correction (after Kumagai and Oba) uses a static permittivity of 14 to 21 by axis.", "O₂ is taken as no richer than at 1000 K and 1 bar, and all else is at 0 K.", "The remaining notes are on the crystal's structure and ground state.", "r²SCAN puts Cu's and Ag's filled d levels too high, so such a compound's gap is typically 0.6 to 1.1 eV too narrow, and can close."], "caution": "Some of these results are doubtful; see the notes after them.", "structure": {"origin_choice": 2, "cell": {"a": 3.872, "c": 8.737}, "sites": [["Y", "2c", 0.25, 0.25, 0.3723], ["Cu", "2a", 0.75, 0.25, 0], ["O", "2b", 0.75, 0.25, 0.5], ["Se", "2c", 0.25, 0.25, 0.8185]], "relaxed_in": "r²SCAN", "starting_structure": "a calculated one from the Materials Cloud three-dimensional crystals database, as copied in the data set Massive Atomic Diversity"}, "values": {"host_band_gap_eV": 2.43, "stable_charges": null, "transition_levels": [{"charges": "+2/0", "above_valence_band_eV": null, "below_conduction_band_eV": null}, {"charges": "0/-1", "above_valence_band_eV": 2.0, "below_conduction_band_eV": 0.43}, {"charges": "-1/-2", "above_valence_band_eV": 2.11, "below_conduction_band_eV": 0.32}], "formation_energy_with_fermi_level_at_valence_band_top_eV": {"+2": 1.27, "0": 2.18, "-1": 4.19, "-2": 6.3}, "formation_energy_with_fermi_level_in_mid_gap_eV": 2.18, "growth_for_these_energies": {"favours_the_defect": "most", "chemical_potentials_from_elements_at_0_K_eV": {"Se": -0.48}, "in_equilibrium_with": ["the phases into which the crystal would decompose, in its place", "elemental Cu", "solid Cu₃Se₂ from the Materials Project"]}, "unpaired_electrons": {"+2": 0, "0": 0, "-1": 1, "-2": 0}, "capture_of_a_carrier": {"charge_before": -1, "captures": "hole", "zero_phonon_line_eV": 2.0, "relaxation_energy_eV": 0.49, "mean_phonon_energy_meV": 17, "huang_rhys_factor": null, "classical_barrier_to_nonradiative_capture_eV": null, "emission_peak_if_radiative_eV": 1.52, "emission_width_at_300_K_eV": 0.38}}, "ground_state": {"method": "r²SCAN", "program": "our DFT code", "energy_above_hull_meV_per_atom": 13, "magnetic_order": "none"}, "notes_on_the_results": {"notes": ["Aligned by the mean electrostatic potential, HSE06's valence-band top lies 0.61 eV below r²SCAN's, and its conduction-band bottom 0.06 eV above r²SCAN's, whose gap is 1.77 eV with the supercell's settings. Unless it is said below, a deep level stays put while those edges move, so its depth changes by that edge's shift.", "At a charge of +2, its 4 nearest Cu (at first 2.50 Å away) move about 0.55 Å outwards. At a charge of 0, its 4 nearest Cu (at first 2.50 Å away) move by up to 0.8 Å inwards. At a charge of −1, with one unpaired electron, one Cu atom nearby moves 1.2 Å towards the site, and then has 3 Cu at 2.42 Å, 1 Se at 2.54 Å and 2 Y at 3.13 Å, while one other Cu atom moves 1.2 Å towards the site. At a charge of −2, one Cu atom nearby moves 1.3 Å towards the site, and then has 3 Cu at 2.34 to 2.39 Å, 1 Se at 2.54 Å and 2 Y at 3.03 Å, while one other Cu atom moves 1.3 Å towards the site.", "These energies put the crystal 13 meV per atom above its competing phases of other formulas, which is within the functional's error, so it is taken as level with them, which narrows the chemical potentials' range or fixes them.", "At a charge of −1 the defect can capture a hole from the valence-band top, which frees 2.00 eV. The atoms then move, by 5.5 amu^½ Å in mass-weighted distance, and give 0.49 eV to phonons, so the emission peaks at 1.52 eV. Of that relaxation, 0.16 eV is the correction for the cell's size, mostly for the ions' polarisation beyond it. The motion and its forces are only those within the cell. By the forces that set off that motion, the phonons' mean energy is 17 meV. That makes the band 0.22 eV wide at half its height in the cold, and 0.38 eV at 300 K. The classical barrier to capture and the Huang–Rhys factor are too sensitive to the small forces that were left on the initial structure to be given. Any error in HSE06's gap passes into these energies. Stiff modes rule the phonons' mean energy, so a Huang–Rhys factor made from it would be a lower bound. In our tests in GaN, this method's emission peaks were 0.15 to 0.9 eV too low.", "This method gives each carrier all of its band edge's move from r²SCAN to HSE06, or none of it, though a carrier may really take a part. Carriers in a wide orbital are given all of it, which raises the calculated state by 0.6 eV at a charge of +1, and may be too much. So the energy at a charge of +1 turns on that, and isn't settled. That leaves the list of stable charges and the level (+2/0) unsettled.", "These numbers aren't settled, and are only for information. The charges that came out stable are +2, 0, −1 and −2. With the Fermi level at the valence-band top, the formation energy came out at 2.32 eV at a charge of +1. Counted from the valence-band top, the runs put the level (+2/0) at 0.46 eV.", "The charge −1 is stable by only 0.05 eV, which is within this method's error, so it may not be stable at all. Only the nearest neighbours are listed, so longer bonds may be left out. HSE06 often makes so wide a gap too narrow, by a few tenths of an eV or, in the widest, by over 2 eV, so levels may lie further from one edge or both than is given, and one just inside the true gap may be missed. The edges' error also passes into the formation energies of charged states, and of those with a shallow or localised carrier."]}, "run_times": {"this_property": ["Our DFT code, r²SCAN single point (8 atoms, 72 k-points): 7 s on 4 vCPUs (AMD EPYC).", "Our DFT code, HSE06 single point with band energies (8 atoms, 72 k-points, bands at 1 k-point): 24 s on 16 vCPUs (AMD EPYC).", "Our DFT code, r²SCAN single point with band energies (8 atoms, 128 k-points, bands at 4 k-points): 8 s on 4 vCPUs (AMD EPYC).", "Our DFT code, r²SCAN DFPT Γ-point phonons, permittivity and Born charges with their ground state (8 atoms, 100 k-points, further k-points of its own for the field's response): 24 s on 16 vCPUs (AMD EPYC).", "pydefect, finite-size charge corrections, 14 runs: 2 s each on 4 vCPUs (AMD EPYC), summing to 28 s.", "Its runs, timed or not, include those on the perfect crystal, and any on an element, but not those behind its hull of competing phases."]}}